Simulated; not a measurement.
{"formula": "Sr2Au6In", "space_group": "P-3m1", "property": "Bader charges", "method": {"name": "r²SCAN, with Bader's analysis of the density", "program": "our DFT code", "known_error": "In our tests on over 100 crystals, our DFT code's and VASP's mean charges of an element differed by 0.01 e in the median, and by about 0.3 e at most, in perchlorates, where our DFT code's match a calculation with all the electrons."}, "notes": ["A Bader charge is not an oxidation state: in a salt it's usually smaller, and in an alloy it also counts how the atoms share the space.", "Our own script averages the atoms' charges, and gives any maximum of the density on a bond between two like atoms of a non-metal or metalloid to those atoms.", "Electrons between the atoms, as in an electride, count as an atom's unless the density has a maximum there.", "The values leave out spin–orbit coupling."], "values": {"mean_charges_e": {"Sr": 1.46, "Au": -0.59, "In": 0.59}, "mean_basin_volumes_Å3": {"Sr": 18.2, "Au": 24.9, "In": 19.3}}, "structure": {"cell": {"a": 6.367, "c": 5.849}, "sites": [["Sr", "2d", "1/3", "2/3", 0.1653], ["Au", "6i", 0.1844, 0.8156, 0.6736], ["In", "1a", 0, 0, 0]], "relaxed_in": "r²SCAN", "starting_structure": "a calculated one from the Alexandria database"}, "ground_state": {"method": "r²SCAN", "program": "our DFT code", "energy_above_hull_meV_per_atom": 21, "magnetic_order": "none"}, "run_times": {"this_property": ["Our DFT code, r²SCAN single point with Bader charges (9 atoms, 486 k-points): 26 s on 4 vCPUs (AMD EPYC)."]}}